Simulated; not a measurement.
{"formula": "KMgIrH6", "space_group": "P312", "property": "band gap under pressure", "method": {"name": "r²SCAN, from cells of slightly less and more volume with the shape and atoms relaxed, at 0 K", "program": "dft", "known_error": "In our tests of r²SCAN on nine mostly stiff crystals without moments, the gap's dE/d ln V was on average 1.0 eV from the measured one and its dE/dP 7 meV per GPa, though a soft crystal's error per GPa can be many times that."}, "notes": ["The slopes leave out spin–orbit coupling, which can change them.", "The remaining notes are on the crystal's structure and ground state.", "The gap in r²SCAN is typically 20 to 30% too narrow, by our tests.", "With spin–orbit coupling a gap in r²SCAN is usually too narrow, so it needn't be nearer the real one than the gap without."], "caution": "Some of these results are doubtful; see the notes after them.", "structure": {"cell": {"a": 4.764, "c": 5.791}, "sites": [["K", "1a", 0, 0, 0], ["Mg", "1d", "1/3", "2/3", 0.5], ["Ir", "1f", "2/3", "1/3", 0.5], ["H", "6l", 0.3876, 0.0612, 0.6756]], "relaxed_in": "r²SCAN", "starting_structure": "a calculated one from the Alexandria database"}, "values": {"gap_slope_with_pressure_meV_per_GPa": 5.6, "gap_slope_with_log_volume_eV": -0.18, "least_direct_gap_slope_with_log_volume_eV": -0.26, "hydrostatic_bulk_modulus_GPa": 31.6}, "ground_state": {"method": "r²SCAN", "program": "dft", "energy_above_hull_meV_per_atom": 0, "band_gap_eV": 3.7, "band_gap_with_spin_orbit_eV": 3.31, "magnetic_order": "none"}, "notes_on_the_results": {"notes": ["With 2% less and more volume (steps of 0.02 in ln V), and the shape and atoms relaxed, the pressure changes by +0.66 and −0.60 GPa, which is a bulk modulus of 31.6 GPa. Each 1% of volume changes a by 0.20% and c by 0.60%.", "The r²SCAN gap changes by +3 meV when squeezed and by −4 meV when stretched, so dE/d ln V is −0.18 eV and dE/dP is 5.6 meV per GPa.", "The least direct gap changes by +5 meV when squeezed and by −6 meV when stretched, so its dE/d ln V is −0.26 eV and its dE/dP is 8.3 meV per GPa.", "A slope of under 1 eV in the volume is within the method's error, so even its sign is unsure."]}, "run_times": {"this_property": ["r²SCAN relaxation in a fixed cell, 5 runs (9 atoms, 448 k-points): from 6 s to 17 s (both of those: 1 step) on 16 vCPUs (Intel Xeon), summing to 50 s.", "r²SCAN single point with band energies, 3 runs (9 atoms, 81 k-points, bands at 42 k-points): 12 to 13 s each on 4 vCPUs (Intel Xeon), summing to 38 s.", "Together these used 16 vCPU-minutes."]}}